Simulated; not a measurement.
{"formula": "NaLuS2", "space_group": "R-3m", "property": "doping limits", "method": {"name": "r²SCAN supercells of the charged native defects, at one k-point, corrected for their size, and set against HSE06's band edges", "program": "VASP 6.6.1, with our DFT code for the band edges and the permittivity, and pydefect 0.10.1 for the correction", "known_error": "Where two crystals' limits differed by 0.75 eV or more, the one with the lower value had reached the higher measured carrier density in 26 of 26 p-type pairs, mostly against three oxides, and 36 of 47 n-type ones, and in wide gaps the limits can be too hopeful by 0.7 eV or more."}, "notes": ["The limits are from vacancies of Na, Lu and S; interstitial Na, Lu and S; the antisites S on Na, S on Lu, Na on S, Lu on S, Lu on Na and Na on Lu. Net charges are in brackets, with any spin. With its electrons paired, each is taken at its usual charges, or, if it has none, at growing charges of both signs, up to one that is too great for it, and beyond 4 only as far as its ions' full charges lead. Unpaired electrons are tried where one of those states has a level for them. A listed state needn't be the defect's stable one anywhere in the gap, and at a high charge may include carriers that the host traps beside it. The supercell has 48 atoms, and its images lie 10.4 Å apart. There, at one mean-value k-point, away from Γ, VASP relaxed 60 defect structures with PBEsol, and then, with r²SCAN, each defect's best at each charge that it held. A relaxation stops, often at its first step in the second functional, once it is predicted to gain under 4 meV more in the first or 8 meV in the second, and that gain is counted. One that runs out of steps may have up to 50 meV left. The size correction (after Kumagai and Oba) uses a static permittivity of 8.2 to 14.1 by axis.", "A limit is the Fermi level at which the first of these native defects costs nothing, and says nothing of whether a dopant dissolves or is shallow.", "The remaining notes are on the crystal's structure and ground state.", "The gap in r²SCAN is typically 20 to 30% too narrow, by our tests."], "structure": {"cell": {"a": 3.886, "c": 19.825}, "sites": [["Na", "3a", 0, 0, 0], ["Lu", "3b", 0, 0, 0.5], ["S", "6c", 0, 0, 0.2414]], "relaxed_in": "r²SCAN", "starting_structure": "a measured one from the Crystallography Open Database"}, "values": {"host_band_gap_eV": 3.28, "p_type_limit_above_valence_band_eV": 0.37, "n_type_limit_below_conduction_band_eV": -0.55, "growth_for_these_limits": "the best for each doping"}, "ground_state": {"method": "r²SCAN", "program": "our DFT code", "energy_above_hull_meV_per_atom": 0, "magnetic_order": "none"}, "notes_on_the_results": {"notes": ["Aligned by the mean electrostatic potential, HSE06's valence-band top lies 0.40 eV below r²SCAN's, and its conduction-band bottom 0.20 eV above r²SCAN's, whose gap is 2.68 eV with the supercell's settings. The chemical potentials are bounded by the crystal's competing phases, calculated in our DFT code with r²SCAN at 0 K. Any lower form of its own formula is ignored.", "p-type limit: 0.37 eV, counted from the valence-band top into the gap. With the Fermi level there, Lu on Na (2+) costs nothing. This is in the growth that favours p-type doping most, with chemical potentials, counted from the elements at 0 K, of −1.90 eV for Na, −6.30 eV for Lu and −0.11 eV for S, in equilibrium with solid NaS₂ from the Materials Project and solid Na₂S₂ from the Materials Project.", "In that growth, with the Fermi level at the valence-band top, the formation energies, in the order in which the donors would pin it, are −0.75 eV for Lu on Na (2+), 0.55 eV for the S vacancy (2+), 1.44 eV for S on Na (3+), 0.56 eV for interstitial Na (+), 1.70 eV for Na on S (3+), 1.53 eV for S on Na (2+, spin 1/2), 2.56 eV for interstitial Lu (3+), 1.10 eV for S on Lu (+), 5.74 eV for Lu on S (5+), 2.82 eV for Na on S (2+, spin 1/2), 5.74 eV for Lu on S (4+, spin 1/2), 1.82 eV for S on Na (+), 6.82 eV for Lu on S (3+), 4.71 eV for interstitial Lu (2+, spin 1/2), 2.35 eV for the S vacancy (+, spin 1/2), 9.14 eV for Lu on S (2+, spin 1/2), 4.83 eV for Na on S (+) and 12.28 eV for Lu on S (+). For a lower form of Lu on S (3+) there is only a rough estimate from PBEsol, by which it would pin the Fermi level later. Lu on Na (2+) has 6 S at 2.75 Å, where Na had 6 S at 2.89 Å.", "n-type limit: −0.55 eV, counted from the conduction-band bottom into the gap, and so inside the band. Only with the Fermi level there would Na on Lu (2−) cost nothing. This is in the growth that favours n-type doping most, with chemical potentials, counted from the elements at 0 K, of −0.15 eV for Na, 0.00 eV for Lu and −4.14 eV for S, in equilibrium with elemental Lu and solid LuS from the Materials Project.", "In that growth, with the Fermi level at the conduction-band bottom, the formation energies, in the order in which the acceptors would pin it, are 1.10 eV for Na on Lu (2−), 0.85 eV for the Na vacancy (−), 3.09 eV for the Lu vacancy (3−), 9.71 eV for S on Lu (5−), 9.00 eV for S on Lu (4−, spin 1/2), 6.98 eV for S on Na (3−), 8.17 eV for S on Lu (3−), 5.54 eV for interstitial S (2−), 6.68 eV for S on Na (2−, spin 1/2), 9.65 eV for S on Lu (2−, spin 1/2), 6.26 eV for interstitial S (−, spin 1/2), 6.35 eV for S on Na (−) and 10.97 eV for S on Lu (−). Where a defect costs more at a greater charge, by these energies it never takes that charge with the Fermi level in the gap. Na on Lu (2−) has 6 S at 2.82 Å, where Lu had 6 S at 2.69 Å.", "HSE06 often falls short in a gap this wide. DD-RSH-CAM, a hybrid whose exact exchange follows the crystal's screening in r²SCAN, puts the band edges 4.0 eV apart, by our DFT code and without spin–orbit coupling. With its edges in place of HSE06's, the same defects would give a p-type limit of 0.79 eV and an n-type limit of −0.23 eV. In our tests on four oxides and nitrides, published n-type limits lay within about 0.2 eV of DD-RSH-CAM's, and three p-type ones between the two hybrids'.", "S on Lu (3+) and S on Lu (2+) are left out, since each doesn't hold that charge here, and takes electrons from the valence band or from distant atoms. The S vacancy (2−), the S vacancy (−), Na on S (−) and Lu on S (−) are left out, since each doesn't hold that charge here, and gives electrons to the conduction band or to distant atoms. Whether a defect holds a charge was tested only in PBEsol or r²SCAN, so a state that is left out might be held with the Fermi level between r²SCAN's band edge and HSE06's. Both limits lie beyond r²SCAN's own band edges, so such a state could pin the Fermi level sooner. A hole or an electron in a wide orbital that is made of a band's own states is taken to move with that band's edge from r²SCAN to HSE06. The formation energies above include that change, which is 0.39 eV for Lu on S (+)."]}, "run_times": {"this_property": ["Our DFT code, r²SCAN single point (4 atoms, 108 k-points): 4 s on 4 vCPUs (Intel Xeon).", "Our DFT code, HSE06 single point (4 atoms, 108 k-points): 8 s on 16 vCPUs (AMD EPYC).", "Our DFT code, r²SCAN single point with band energies (4 atoms, 256 k-points, bands at 4 k-points): 8 s on 4 vCPUs (Intel Xeon).", "Our DFT code, r²SCAN DFPT Γ-point phonons, permittivity and Born charges with their ground state (4 atoms, 108 k-points, further k-points of its own for the field's response): 42 s on 4 vCPUs (Intel Xeon).", "pydefect, finite-size charge corrections, 91 runs: 1 to 4 s each on 4 vCPUs, summing to 3.8 min.", "Our DFT code, r²SCAN DFPT permittivity and Born charges with their ground state (4 atoms, 108 k-points, further k-points of its own for the field's response): 9 s on 4 vCPUs (AMD EPYC).", "Our DFT code, RPA@r²SCAN dielectric matrix at one q-point with its ground state (4 atoms, 4 k-points, 776 empty bands, 150 eV screening cutoff): 4 s on 4 vCPUs (AMD EPYC).", "Our DFT code, DD-RSH-CAM single point (4 atoms, 108 k-points): 27 s on 16 vCPUs (AMD EPYC).", "Its runs, timed or not, include those on the perfect crystal, and any on an element, but not those behind its hull of competing phases."]}}